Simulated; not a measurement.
{"formula": "Sb16Se21S3", "space_group": "P-1", "property": "a calculation that gave no result", "of": {"calculation": "the electrons' response", "settings": {"functional": "hse06"}}, "method": {"name": "the electrons' response in HSE06, for the crystal as relaxed in r²SCAN+rVV10", "program": "dft"}, "notes": ["The remaining notes are on the crystal's structure and ground state.", "Without spin–orbit coupling, a narrow gap in r²SCAN+rVV10 of a compound of Sb, Te, Hg or Tl can be too wide as well as too narrow."], "structure": {"cell": {"a": 14.046, "b": 14.048, "c": 14.379, "alpha": 108.29, "beta": 108.12, "gamma": 111.15}, "sites": [["Sb", "2i", 0.0374, 0.3669, 0.0291], ["Sb", "2i", 0.1047, 0.6399, 0.361], ["Sb", "2i", 0.1174, 0.1548, 0.1432], ["Sb", "2i", 0.1166, 0.2883, 0.5305], ["Sb", "2i", 0.1318, 0.0984, 0.8561], ["Sb", "2i", 0.1358, 0.9582, 0.4696], ["Sb", "2i", 0.155, 0.6147, 0.6472], ["Sb", "2i", 0.2123, 0.8844, 0.9696], ["Sb", "2i", 0.2896, 0.6173, 0.032], ["Sb", "2i", 0.3429, 0.8817, 0.358], ["Sb", "2i", 0.3628, 0.3984, 0.1414], ["Sb", "2i", 0.3682, 0.5397, 0.5307], ["Sb", "2i", 0.3833, 0.2131, 0.4689], ["Sb", "2i", 0.3842, 0.3445, 0.8531], ["Sb", "2i", 0.4035, 0.8698, 0.6456], ["Sb", "2i", 0.4604, 0.133, 0.97], ["Se", "2i", 0.0305, 0.9, 0.054], ["Se", "2i", 0.053, 0.8621, 0.7908], ["Se", "2i", 0.0972, 0.1549, 0.6286], ["Se", "2i", 0.0987, 0.6536, 0.8735], ["Se", "2i", 0.1016, 0.4743, 0.447], ["Se", "2i", 0.1381, 0.4453, 0.7101], ["Se", "2i", 0.148, 0.7811, 0.5556], ["Se", "2i", 0.1538, 0.0962, 0.3726], ["Se", "2i", 0.1534, 0.6006, 0.1298], ["Se", "2i", 0.1952, 0.3899, 0.2097], ["Se", "2i", 0.2206, 0.3514, 0.9453], ["Se", "2i", 0.3025, 0.1098, 0.7896], ["Se", "2i", 0.3459, 0.8998, 0.871], ["Se", "2i", 0.3509, 0.4056, 0.6268], ["Se", "2i", 0.3623, 0.0532, 0.2909], ["Se", "2i", 0.3904, 0.6977, 0.7104], ["Se", "2i", 0.3989, 0.3458, 0.369], ["Se", "2i", 0.4028, 0.0328, 0.5559], ["Se", "2i", 0.4059, 0.8506, 0.1272], ["Se", "2i", 0.4451, 0.638, 0.2116], ["Se", "2i", 0.4721, 0.6016, 0.9486], ["S", "2i", 0.1203, 0.8086, 0.3025], ["S", "2i", 0.2683, 0.1525, 0.0448], ["S", "2i", 0.3462, 0.7323, 0.4548]], "relaxed_in": "r²SCAN+rVV10", "starting_structure": "an ordered model of a disordered alloy, made by putting other elements into a structure from the Materials Project or the Crystallography Open Database and relaxing it with the learned potential PET-OMat"}, "ground_state": {"method": "r²SCAN+rVV10", "program": "dft", "energy_above_hull_meV_per_atom": 2, "magnetic_order": "none"}, "notes_on_the_results": {"notes": ["This cell's response would need more memory than we allow."]}, "run_times": {"this_calculation": ["HSE06 single point (80 atoms, 8 k-points): 13 min on 16 vCPUs (AMD EPYC).", "The DFT code, check of an input that wasn't run, unfinished: 46 s on 32 vCPUs (AMD EPYC).", "Together these used 3.8 vCPU-hours."]}}